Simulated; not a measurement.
{"step": "TiCpCl3* → TiCl3* + (Cp)*", "covered_by": "I*, 7 in the cell, or 5.1 a nm²", "abbreviations": {"Cp": "cyclopentadienyl, C5H5"}, "face": "C54-TiSi₂(111)", "about": "Part of a network of reactions for the thermal atomic layer deposition of TiSi2 on itself. The slab was cut from the crystal at rev-vdW-DF2's lattice (a = 4.805, b = 8.267, c = 8.541 Å), and is 6.9 Å thick, with its lowest 42% of atoms held and Si outermost. In rev-vdW-DF2 it had the lowest surface energy of 26 endings of 9 low-index faces that aren't polar, each in its smallest cell, at chemical potentials midway between those of the film's equilibria with its two neighbouring solids. In rev-vdW-DF2's tests of this slab with Cl, CO and an adatom, a finer k-mesh than the energies' moved an energy of adsorption by up to 0.01 eV (1.1%), a wider cell (where the site was the same) by 0.006 eV (0.5%), and more held layers by 0.04 eV (3.5%), where the percentages are of those energies' mean size. The film is taken to be this form of the crystal, though it may grow in another, or be amorphous.", "method": "Plane-wave PAW DFT in our DFT code. rev-vdW-DF2 made the structures and vibrations, from starts that learned potentials proposed, and r²SCAN+rVV10, optB88-vdW and RPBE are single points on those structures. optB88-vdW is close kin to rev-vdW-DF2, so their agreement shows little. RPBE has no dispersion, so it binds large fragments too weakly, to the slab and to each other. A star marks what is adsorbed. Energies are electronic, with no zero-point energy unless they say so. PET-MAD ran with D3 dispersion. The slab is Ti24Si48, with its lowest 30 atoms held, in a cell of 1.36 nm² by 27.5 Å, with a dipole correction. Its k-mesh is 2×2 shifted for structures and 3×3 for energies, which are extrapolated from a Gaussian smearing of 0.2 eV. Each energy had a search for lower electronic states. rev-vdW-DF2's also tested for a magnet, and the other methods have spin only where it found one. In a bond or a structure the slab's atoms are marked (s) and the layer's (l), and z is from the slab's highest atom under the layer alone. Atoms count as bonded within 1.22 times the sum of their covalent radii plus 0.1 Å, and hollows of different stacking aren't told apart. Wavenumbers are with the slab held still, so by the reduced mass the stretch of a bond to one of its atoms is too low, by up to about half where that atom is much the lighter. The layer is held still too, so the stretch of a heavy atom's bond to one of its light atoms can be several times too low. The layer's copies are spectators, and whatever the equation names is added to them. Every structure has that same count, which stay whole on the slab but are arranged anew, and its energy is taken against the layer alone, as its own search arranged it, which needn't be the lowest way. What is added can squeeze the spectators into the rest of a small cell, which can cost more than on a wide face at this coverage. Only a metal atom that is added, bare or in a complex, may bond to spectators, and not if one of its ligands is their like. Any other bond to one counts as another species, and so as another step. Whether such a layer would form, or last at a process's temperature, isn't tested here. Each reactant and product is at its lowest found, in a cell of its own with the whole layer. But TiCpCl3* was sought by landing the free molecule, so a lower form may lie behind a barrier. A path may pass through such a form, and the values still count from the given one.", "the_layer_alone_in_rev-vdW-DF2": {"copies_by_their_bonds": {"I to 1 Si and 1 Ti": 6, "I to 1 Si": 1}}, "search": "The learned potential PET-MAD began 32 scans, tried tops in 144 further arrangements of the spectators, and refined the lowest.", "known_errors": ["Against 15 barriers of small molecules on Ru, Rh, Ir and NiAl, derived from measurements (three are those of functionals that match molecular beams, one of them RPBE), the mean absolute error was 0.41 eV (46% of the mean size) in rev-vdW-DF2, 0.50 (55%) in r²SCAN+rVV10, 0.35 (39%) in optB88-vdW and 0.16 (18%) in RPBE. On average rev-vdW-DF2 put the 7 from the gas 0.56 eV (77%) too low, the 5 splittings on the surface 0.29 eV (31%) too low and the 3 recombinations 0.28 eV (22%) too high. In rev-vdW-DF2, 29 differences between them of over 0.2 eV (0.87 on average) were 58% off, and 86% had the right sign. So rev-vdW-DF2 missed our pass mark (0.2 eV and 25%, with differences under 50% off and 85% right in sign). RPBE met it. Trends between faces are barely tested. No measured case had a halogen, a precursor or a large ligand, or was on Mo or a silicide.", "In all 26 whole reactions that were checked against tabulated enthalpies (of metal halides, carbonyls and RuO₄), all four methods put the way from the gaseous precursor to the film too far uphill, by a mean 1.6 to 1.9 eV a molecule (47% to 57% of the mean size). Their spread doesn't show this error, and how it's shared among the steps is unknown.", "That check is of clean faces. Among spectators only two values were checked, water's binding among O on Ru and CO's barrier to burning among O on Rh (with 0.44 of a layer, against the measured 0.5), and the mean absolute error was 0.18 eV (20% of the mean size) in rev-vdW-DF2, 0.33 (37%) in r²SCAN+rVV10, 0.18 (21%) in optB88-vdW and 0.27 (30%) in RPBE. These are too few for a pass.", "A lower arrangement may exist. A fragment that is no step's reactant has seldom had such a start.", "Of 161 random states and tops on covered faces, a search twice as long from another seed found one lower by over 0.1 eV for 29 (18%), by 1.12 eV at most, and only a higher one for 25. It found one for 1 of the 2 that had none.", "In 14 random cases with no spin in the narrower cells, VASP's r²SCAN+rVV10 gave the saddles' heights over their two ends within 0.008 eV of this program's on average (1.0% of their mean size), and 0.04 eV at worst."], "outcome": "Its barrier is unknown, which doesn't show that the step is slow. At the top that was found, a spectator had reacted or been pushed off, or an atom of the slab had left its site. That may mean that the layer leaves it no room or reacts with it, or only that the search failed.", "run_times": ["a search for a fragment's layers with the learned potential PET-MAD (90 atoms): 1,979 s on 16 vCPUs (AMD EPYC).", "anneals by molecular dynamics, and relaxations with a learned potential, and not DFT (79 atoms): 85 s on one shared H100.", "relaxations with a learned potential, and not DFT (79 atoms): 1 s on one shared H100.", "rev-vdW-DF2 relaxation of a slab in our DFT code, 4 runs (79 atoms): 54 to 131 s each on 16 vCPUs (AMD EPYC).", "rev-vdW-DF2 single point on a slab in our DFT code, with a search for lower electronic states, 4 runs (79 to 93 atoms): 38 to 400 s each on 16 vCPUs (AMD EPYC, Intel Xeon).", "a search for a fragment's poses with the learned potential PET-MAD (86 atoms): 881 s on 16 vCPUs (AMD EPYC).", "a search for a step's saddles with the learned potential PET-MAD, 2 runs (86 to 93 atoms): 2,396 to 3,181 s each on 16 vCPUs (AMD EPYC).", "a search for a fragment's poses among spectators with the learned potential PET-MAD (93 atoms): 770 s on 16 vCPUs (Intel Xeon).", "rev-vdW-DF2 search for a saddle and its ends in our DFT code, with the learned potential PET-MAD choosing the steps (93 atoms): 3,107 s on 16 vCPUs (AMD EPYC).", "r²SCAN+rVV10 single point on a slab in our DFT code, with a search for lower electronic states, 2 runs (79 to 93 atoms): 157 to 305 s each on 16 vCPUs (AMD EPYC, Intel Xeon).", "optB88-vdW single point on a slab in our DFT code, with a search for lower electronic states, 2 runs (79 to 93 atoms): 47 to 119 s each on 16 vCPUs (AMD EPYC, Intel Xeon).", "RPBE single point on a slab in our DFT code, with a search for lower electronic states, 2 runs (79 to 93 atoms): 44 to 82 s each on 16 vCPUs (AMD EPYC, Intel Xeon).", "rev-vdW-DF2 force constants of an adsorbate by finite differences in our DFT code, 3 runs (93 atoms): 1,051 to 3,613 s each on 16 vCPUs (AMD EPYC, Intel Xeon)."]}